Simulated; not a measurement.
{"material": "Pm-3m YMg(110) on Im-3m Mo(110)", "family": "joints between two conductors", "design": {"substrate": "Mo", "film": "YMg", "fit": 1}, "method": "One abrupt interface between two stoichiometric slabs in vacuum, at 0 K, with the film strained to the substrate. Indices are on the axes of each space group's standard setting. Each crystal was relaxed beforehand in r²SCAN+rVV10 in VASP. The learned potential PET-MAD ranked its faces and endings, and with D3 chose the arrangement, and but for magnetic metals and some other magnets set the film's thinning and inner displacements and each slab's far face, which DFT holds as they are. r²SCAN+rVV10 in our DFT code (PAW, 480 eV, dipole correction) relaxed up to 6 Å on each side of the interface, and the same atoms of each slab alone, for up to three pairs of endings. The values are those of the pair with the highest work of separation less the cost of its two cuts, which is the potential's less what the bare slabs gain in DFT.", "check_against_measurements": {"summary": "The works were compared with published values for 30 pairs. The 6 pairs of solid elements, whose values rest on estimated surface energies, were 0.27 J/m² off (root mean square), but the 24 of a metal on a carbide, nitride or boride, mostly measured as liquid drops and then raised by 28% (the median by which the solid metals' calculated surface energies exceed their liquids' measured surface tensions), were 1.3 J/m² too high on average, and their differences hardly beat predicting none (1.15 against 1.26 J/m²). The work functions of 41 faces, nearly all of elements, were 0.31 eV off, and 0.11 eV too low on average. Works between other compounds, and the distance, are unchecked. About a fifth of the library was added after this comparison: most of its magnets, ordered alloys and semimetals, every crystal of over 24 atoms, and those with Pr, Nd or a noble gas.", "properties": {"work of separation": {"bar": "missed, with an error in a change of 1.18 J/m², against a bar of 0.45 and 1.44 for predicting no change", "least_change_taken_as_resolved": "1.45 J/m²"}, "contact potential": {"bar": "missed, with an error in a change of 0.41 eV, against a bar of 0.30 and 0.82 for predicting no change", "least_change_taken_as_resolved": "0.45 eV"}}}, "warnings": ["Nothing tests how far the two crystals would react in time, or whether this interface could be grown. Other faces, endings or oxygen contents can give very different values."], "substrate": {"formula": "Mo", "space_group": "Im-3m", "lattice_lengths_A": [3.149, 3.149, 3.149], "face": "(110)", "cells_in_the_ending": 1, "outer_planes_before_relaxing": "Mo, Mo at 2.2 Å", "bare_work_function_eV": 4.68}, "film": {"formula": "YMg", "space_group": "Pm-3m", "lattice_lengths_A": [3.802, 3.802, 3.802], "face": "(110)", "cells_in_the_ending": 1, "outer_planes_before_relaxing": "YMg, YMg at 2.7 Å", "on_the_relaxed_bare_face": "each element's outermost atom lies at a depth of 0.0 Å for Mg and 0.2 Å for Y", "note": "The lattice lengths are the unstrained crystal's, and the bare levels the strained film's.", "bare_work_function_eV": 3.7}, "fit": "2 cells of YMg(110) on 6 of Mo(110), with [1-10] along [1-1-1], in 42.1 Å² and 56 atoms; the film is strained by +1.4% and +1.4% in the plane and −0.5% along its normal", "values": {"work_of_separation_J_per_m2": 3.13, "shortest_distance_across_A": 2.75, "contact_potential_eV": -0.98}, "standard_errors": {}, "definitions": {"work_of_separation_J_per_m2": "The energy to part the interface into two relaxed slabs, with the film still strained.", "shortest_distance_across_A": "The shortest distance between an atom of the substrate and one of the film.", "contact_potential_eV": "The film's work function less the substrate's, on the bare faces that join."}, "search": ["the learned potential PET-MAD, with D3's dispersion, relaxed 32 placings, and has a work of separation of 3.23 J/m² for this one", "YMg ends, before relaxing and in one cell of its face, in YMg, YMg at 2.7 Å"], "other_endings": [], "bonding": "shortest distance across 2.75 Å (Y–Mo, the film's atom first); contacts within 1.17 times their covalent radii and 0.7 Å of both atoms' shortest: Y–Mo 11.9 per nm² at 2.75–3.37 Å, Mg–Mo 14.3 per nm² at 2.86–3.22 Å", "structure": {"cell_A": [[-5.454, 0.0, 0.0], [0.0, -7.713, 0.0], [0.0, 0.0, 38.4]], "symbols": "Mo Mo Mo Mo Mo Mo Mo Mo Mo Mo Mo Mo Mo Mo Mo Mo Mo Mo Mo Mo Mo Mo Mo Mo Mo Mo Mo Mo Mo Mo Mo Mo Mo Mo Mo Mo Y Mg Y Mg Y Mg Y Mg Y Mg Y Mg Y Mg Y Mg Y Mg Y Mg", "substrate_atoms": 36, "positions_from_the_learned_potential_A": [[-2.73, -3.85, 7.07], [-3.64, -5.14, 9.19], [-2.73, -3.86, 11.42], [-3.64, -5.14, 13.63], [-2.72, -3.86, 15.86], [-3.69, -5.14, 18.07], [-3.64, -1.28, 7.07], [-4.54, -2.57, 9.19], [-3.64, -1.29, 11.42], [-4.55, -2.57, 13.63], [-3.61, -1.31, 15.88], [-4.5, -2.53, 18.07], [-0.0, -3.85, 7.07], [-0.91, -5.14, 9.19], [0.0, -3.86, 11.42], [-0.91, -5.14, 13.63], [-0.0, -3.86, 15.86], [-0.93, -5.16, 18.08], [-0.91, -1.28, 7.07], [-1.82, -2.57, 9.19], [-0.91, -1.29, 11.42], [-1.82, -2.57, 13.63], [-0.93, -1.28, 15.86], [-1.77, -2.61, 18.08], [-1.82, -6.42, 7.07], [-2.73, -0.0, 9.19], [-1.82, -6.43, 11.42], [-2.73, -0.0, 13.63], [-1.85, -6.41, 15.87], [-2.73, -7.69, 18.17], [-4.55, -6.42, 7.07], [-0.0, -0.0, 9.19], [-4.54, -6.43, 11.42], [-5.45, -0.0, 13.64], [-4.53, -6.42, 15.86], [-0.02, -0.01, 17.91], [-5.35, -7.64, 31.18], [-2.62, -1.85, 31.33], [-2.62, -7.64, 28.68], [-5.34, -1.85, 28.61], [-5.35, -7.64, 25.99], [-2.63, -1.85, 25.99], [-2.63, -7.64, 23.36], [-5.34, -1.85, 23.32], [-5.34, -7.61, 20.61], [-2.71, -1.75, 20.61], [-5.35, -3.78, 31.18], [-2.62, -5.71, 31.33], [-2.62, -3.78, 28.68], [-5.34, -5.71, 28.61], [-5.35, -3.78, 25.99], [-2.63, -5.71, 25.99], [-2.63, -3.78, 23.34], [-5.36, -5.72, 23.33], [-5.36, -3.8, 20.6], [-2.55, -5.82, 20.59]], "relaxed_positions_A": [[-2.73, -3.85, 7.07], [-3.64, -5.14, 9.19], [-2.73, -3.86, 11.42], [-3.63, -5.14, 13.63], [-2.72, -3.86, 15.85], [-3.69, -5.15, 18.05], [-3.64, -1.28, 7.07], [-4.54, -2.57, 9.19], [-3.64, -1.29, 11.42], [-4.55, -2.57, 13.64], [-3.62, -1.3, 15.87], [-4.5, -2.52, 18.07], [-0.0, -3.85, 7.07], [-0.91, -5.14, 9.19], [0.0, -3.86, 11.42], [-0.91, -5.14, 13.64], [0.0, -3.86, 15.85], [-0.93, -5.17, 18.08], [-0.91, -1.28, 7.07], [-1.82, -2.57, 9.19], [-0.91, -1.29, 11.42], [-1.82, -2.57, 13.63], [-0.92, -1.29, 15.86], [-1.76, -2.59, 18.05], [-1.82, -6.42, 7.07], [-2.73, -0.0, 9.19], [-1.82, -6.43, 11.42], [-2.72, 0.0, 13.63], [-1.83, -6.41, 15.86], [-2.73, -7.7, 18.14], [-4.55, -6.42, 7.07], [0.0, -0.0, 9.19], [-4.54, -6.43, 11.42], [-5.45, -0.0, 13.64], [-4.53, -6.42, 15.86], [-0.01, -0.01, 17.92], [-5.35, -7.63, 31.22], [-2.62, -1.85, 31.37], [-2.62, -7.63, 28.72], [-5.35, -1.85, 28.65], [-5.35, -7.63, 26.03], [-2.63, -1.85, 26.03], [-2.63, -7.63, 23.35], [-5.35, -1.86, 23.34], [-5.34, -7.6, 20.66], [-2.69, -1.75, 20.62], [-5.35, -3.78, 31.22], [-2.62, -5.7, 31.37], [-2.62, -3.77, 28.72], [-5.35, -5.7, 28.65], [-5.35, -3.78, 26.03], [-2.63, -5.7, 26.03], [-2.63, -3.78, 23.36], [-5.35, -5.68, 23.35], [-5.37, -3.79, 20.6], [-2.56, -5.81, 20.6]], "largest_force_eV_per_A": 0.062}, "run_times": ["structure search with the learned potential PET-MAD and D3 (56 atoms): 82 s on 16 vCPUs (AMD EPYC).", "r²SCAN+rVV10 relaxation of a slab in our DFT code, 3 runs (20 to 56 atoms): 18 to 108 s each on 16 vCPUs (AMD EPYC).", "r²SCAN+rVV10 single point of a slab in our DFT code, 3 runs (20 to 56 atoms): 16 to 69 s each on 16 vCPUs (AMD EPYC)."]}